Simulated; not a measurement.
{"material": "amorphous Ta₆₆Bi₂₁Si₁₃ oxide", "family": "optical oxide films and glasses", "design": {"base": "Ta", "second": "Bi", "second_percent": 21, "third": "Si", "third_percent": 13, "fourth": null, "fourth_percent": 0}, "nominal_atomic_percent": {"Bi": 6.51, "O": 68.99, "Si": 4.03, "Ta": 20.47}, "method": "One cell of this glass, which learned potentials quenched from the melt and DFT then relaxed. One cell's values scatter about the glass's. Springs kept the hot anions from pairing. So fast a quench leaves more disorder than a real glass has, and the composition may really crystallise or unmix. VASP then calculated the cells in r²SCAN+rVV10 at one k-point, without spin. A cell counts as relaxed if no force is over 0.15 eV/Å. A learned potential proposes how the ions follow a strain or a field, and directions in which it slides are pinned. That can leave one cell's modulus a fifth too high. The moduli are Voigt's averages, an upper bound. Neighbours are counted within 1.32 times the cation's usual distance to its three nearest anions, and their means are over the cations. The mean bond length averages each kind of bond's median. The formation energy is from the elements' crystals and molecules, whose runs had their own cutoff and k-meshes, with no correction. The electrons' responses are plain r²SCAN's. ε∞ and the Born charges are from our DFT code, by perturbation theory on a 3×3×3 mesh, and the ions' part of κ from its r²SCAN+rVV10 forces at one k-point. For the charges and the ions' part, our DFT code first relaxed each cell's atoms and volume again, in r²SCAN+rVV10. ε∞, the other values and any relaxed structure shown are of the cells as VASP had relaxed them. The spectrum is VASP's, of independent electrons on a 2×2×2 mesh, with the empty bands raised by HSE06's shift. Tauc's line is fitted where α is 30,000 to 200,000 per cm, and no gap is given where it ends well below the cells' lowest transitions. The index is at 633 nm, from our DFT code's ε∞, with that spectrum's dispersion.", "check_against_measurements": {"summary": "Against measurements on dense films and bulk glasses of oxides and oxynitrides, this method's mean error, and its root-mean-square error in a change, were: density 1% low and 5% (45 cases); Young's modulus 18% low and 21% (29 cases); index 1% high and 3% (34 cases); dielectric constant κ 3% low and 37% (76 cases); Tauc gap 13% low and 23% (31 cases, and 1 with no value). Over amorphous materials of all sorts, they were 1% high and 2% for 50 bond lengths, and 1% high and 13% for 53 coordination numbers. No formation energy or thermal conductivity was compared. Those cases had ε∞, the Born charges and the forces from VASP, so the index and κ with our DFT code's haven't been compared with measurements.", "properties": {"density": {"bar": "met", "least_change_taken_as_resolved": "12%"}, "Young's modulus": {"bar": "missed, with an error in a change of 21% (23% among films), against a bar of 11% and 64% for predicting no change", "least_change_taken_as_resolved": "26%"}, "refractive index": {"bar": "missed, with an error in a change of 4.1% among films, against a bar of 3.5% and 19% for predicting no change", "least_change_taken_as_resolved": "7%"}, "dielectric constant κ": {"bar": "missed, with an error in a change of 37% (45% among films), against a bar of 15% and 90% for predicting no change", "least_change_taken_as_resolved": "57%"}, "Tauc gap": {"bar": "missed, with an error in a change of 23%, against a bar of 9% and 39% for predicting no change", "least_change_taken_as_resolved": "26%"}, "mean bond length": {"bar": "missed, with an error in a change of 2.7% among films, against a bar of 2% and 22% for predicting no change", "least_change_taken_as_resolved": "4%"}, "mean coordination number": {"bar": "missed, with an error in a change of 13% (15% among films), against a bar of 10% and 69% for predicting no change", "least_change_taken_as_resolved": "17%"}}}, "atoms_in_the_cell": {"Bi": 7, "O": 71, "Si": 4, "Ta": 21}, "density_g_per_cm3": 7.354, "youngs_modulus_gpa": 85.751, "mean_coordination": 5.562, "mean_bond_length_angstrom": 2.015, "formation_energy_ev_per_atom": -2.757, "static_dielectric_constant": 24.049, "refractive_index": 2.117, "tauc_gap_ev": 4.33, "bulk_modulus_gpa": 72.736, "shear_modulus_gpa": 32.893, "electronic_dielectric_constant": 4.29, "hse06_gap_between_levels_at_gamma_ev": 4.215, "failures": [], "structure_from_the_learned_potential": {"cubic_cell_side_angstrom": 11.441, "positions_angstrom": {"Bi": [[0.226, 1.456, 8.842], [6.678, 11.312, 8.783], [5.117, 5.471, 1.311], [0.571, 11.256, 2.707], [7.153, 8.05, 7.023], [10.477, 6.879, 10.379], [9.501, 10.662, 11.091]], "O": [[10.027, 2.289, 4.652], [6.692, 3.311, 9.878], [7.309, 1.483, 2.088], [8.708, 2.845, 0.484], [7.681, 1.012, 7.443], [6.198, 3.615, 1.34], [0.506, 4.021, 5.842], [10.825, 9.59, 3.874], [3.682, 7.671, 1.912], [3.877, 3.777, 9.423], [9.28, 8.491, 6.116], [4.591, 1.403, 8.138], [0.897, 3.382, 11.033], [0.748, 6.841, 6.572], [2.04, 3.624, 3.481], [0.375, 9.518, 6.924], [3.594, 2.679, 5.667], [7.259, 5.451, 8.254], [6.012, 11.013, 3.097], [10.649, 4.917, 3.674], [5.84, 5.681, 10.844], [0.683, 7.602, 0.45], [10.763, 0.986, 0.072], [1.203, 1.429, 4.439], [7.323, 2.036, 4.855], [8.179, 4.095, 3.12], [2.165, 8.607, 5.26], [10.508, 11.022, 8.944], [10.279, 4.843, 0.911], [4.24, 10.821, 6.47], [11.19, 2.627, 2.195], [7.629, 6.319, 1.852], [9.488, 11.037, 6.105], [4.144, 10.219, 1.242], [4.536, 6.532, 8.748], [5.119, 4.051, 7.28], [1.478, 5.804, 9.273], [5.578, 8.941, 8.218], [5.521, 6.663, 6.076], [3.453, 6.144, 4.374], [8.125, 9.759, 8.322], [8.031, 8.728, 3.419], [2.485, 8.204, 7.845], [10.895, 9.958, 1.275], [6.771, 9.774, 5.605], [2.314, 1.075, 7.54], [1.719, 9.425, 2.627], [4.805, 2.195, 3.067], [5.645, 4.357, 4.334], [1.645, 3.406, 8.352], [3.769, 0.121, 3.977], [10.583, 1.77, 7.162], [8.961, 8.216, 0.034], [7.91, 10.364, 1.334], [10.586, 5.103, 8.051], [9.898, 7.307, 2.34], [8.55, 3.465, 7.006], [4.482, 8.801, 4.191], [2.638, 1.161, 1.992], [8.873, 5.476, 10.139], [2.883, 4.932, 6.797], [8.626, 11.357, 3.686], [3.989, 8.372, 10.835], [10.22, 8.193, 8.742], [1.126, 7.001, 3.172], [7.679, 0.721, 10.561], [6.045, 8.34, 1.066], [3.518, 10.415, 8.94], [5.261, 1.254, 0.43], [10.011, 2.948, 9.685], [3.177, 5.084, 0.287]], "Si": [[1.409, 8.334, 6.641], [7.526, 11.383, 2.538], [3.604, 0.092, 7.797], [4.455, 8.678, 0.912]], "Ta": [[4.397, 0.525, 1.922], [2.927, 2.087, 3.983], [6.683, 2.983, 3.431], [4.586, 5.21, 5.668], [7.885, 8.183, 1.592], [0.07, 3.24, 4.088], [9.372, 5.408, 2.383], [3.427, 2.918, 7.595], [8.921, 1.781, 6.249], [2.769, 7.747, 3.667], [5.698, 4.998, 9.104], [10.611, 2.822, 0.402], [9.041, 4.287, 8.722], [0.171, 8.259, 2.029], [6.95, 2.329, 0.023], [9.16, 9.749, 4.657], [2.253, 4.457, 10.284], [5.098, 10.352, 4.831], [10.027, 9.703, 7.661], [0.954, 5.117, 7.272], [3.99, 8.382, 8.949]]}}, "structure_relaxed_by_dft": {"cubic_cell_side_angstrom": 11.371, "positions_angstrom": {"Bi": [[0.276, 1.439, 8.825], [6.611, 11.192, 8.791], [5.154, 5.493, 1.397], [0.22, 11.091, 3.035], [7.121, 7.689, 7.196], [10.497, 6.769, 10.292], [9.469, 10.551, 10.981]], "O": [[9.958, 2.254, 4.652], [6.898, 3.376, 9.716], [7.312, 1.464, 1.994], [8.707, 2.883, 0.503], [7.629, 1.013, 7.479], [6.198, 3.609, 1.32], [0.493, 4.013, 5.848], [10.584, 9.355, 3.941], [3.581, 7.652, 1.882], [3.921, 3.766, 9.37], [9.128, 8.397, 6.141], [4.616, 1.44, 8.085], [0.989, 3.275, 10.994], [0.68, 6.814, 6.556], [1.985, 3.655, 3.419], [0.332, 9.522, 6.812], [3.626, 2.781, 5.562], [7.197, 5.604, 8.173], [5.978, 10.986, 2.997], [10.572, 4.917, 3.657], [5.767, 5.609, 10.787], [0.638, 7.661, 0.437], [10.729, 0.952, 0.041], [1.225, 1.49, 4.513], [7.28, 1.929, 4.823], [8.169, 4.021, 3.094], [2.216, 8.544, 5.306], [10.461, 10.964, 8.889], [10.35, 4.819, 0.862], [4.3, 10.778, 6.419], [11.106, 2.567, 2.239], [7.553, 6.195, 1.737], [9.363, 10.976, 6.067], [4.132, 10.189, 1.167], [4.521, 6.518, 8.661], [5.148, 4.046, 7.229], [1.488, 5.777, 9.279], [5.551, 8.872, 8.135], [5.553, 6.612, 6.003], [3.456, 6.105, 4.324], [8.101, 9.667, 8.426], [7.884, 8.596, 3.334], [2.352, 8.175, 7.893], [10.729, 9.926, 1.384], [6.842, 9.893, 5.376], [2.347, 1.116, 7.406], [1.62, 9.396, 2.737], [4.827, 2.184, 3.023], [5.661, 4.332, 4.273], [1.659, 3.399, 8.322], [3.745, 0.141, 3.911], [10.519, 1.762, 7.15], [8.921, 8.127, 11.328], [7.783, 10.222, 1.224], [10.505, 5.035, 8.083], [9.767, 7.23, 2.274], [8.468, 3.477, 6.993], [4.482, 8.745, 4.121], [2.65, 1.274, 1.959], [8.772, 5.438, 10.109], [2.883, 4.926, 6.786], [8.692, 11.22, 3.493], [3.889, 8.315, 10.745], [10.256, 8.143, 8.681], [1.092, 6.933, 3.171], [7.685, 0.739, 10.509], [5.953, 8.191, 0.996], [3.519, 10.396, 8.859], [5.239, 1.322, 0.324], [10.018, 2.908, 9.663], [3.189, 5.048, 0.349]], "Si": [[1.346, 8.303, 6.624], [7.501, 11.282, 2.427], [3.634, 0.145, 7.707], [4.384, 8.631, 0.883]], "Ta": [[4.375, 0.583, 1.832], [2.89, 2.106, 3.88], [6.675, 2.919, 3.399], [4.566, 5.159, 5.598], [7.826, 8.085, 1.502], [0.066, 3.25, 4.109], [9.328, 5.323, 2.304], [3.42, 2.936, 7.493], [8.855, 1.76, 6.253], [2.733, 7.734, 3.662], [5.632, 4.994, 9.041], [10.624, 2.772, 0.433], [8.91, 4.176, 8.772], [0.124, 8.203, 2.072], [6.968, 2.361, 11.367], [8.822, 9.641, 4.703], [2.299, 4.418, 10.267], [5.089, 10.33, 4.733], [9.93, 9.645, 7.62], [0.907, 5.104, 7.3], [3.92, 8.387, 8.877]]}}, "run_times": ["r²SCAN response to a field in our DFT code, 8 runs (97 to 103 atoms): 36 to 56 s each on one H100.", "r²SCAN+rVV10 relaxation in our DFT code, 4 runs (97 to 103 atoms): 88 to 329 s each on 8 vCPUs (AMD EPYC, Intel Xeon).", "r²SCAN+rVV10 force constants in our DFT code, along moves proposed by the learned potential PET-MAD-S 1.6, 4 runs (97 to 103 atoms): 143 to 265 s each on 8 vCPUs (AMD EPYC)."]}